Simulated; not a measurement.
{"formula": "Hf3Cu4Si6", "space_group": "I4/mmm", "property": "Bader charges", "method": {"name": "r²SCAN, with Bader's analysis of the density", "program": "our DFT code", "known_error": "In our tests on over 100 crystals, our DFT code's and VASP's mean charges of an element differed by 0.01 e in the median, and by about 0.3 e at most, in perchlorates, where our DFT code's match a calculation with all the electrons."}, "notes": ["Sites are numbered by element in the order of the structure's list, and are given only where an element's atoms differ by 0.05 e or more.", "A Bader charge is not an oxidation state: in a salt it's usually smaller, and in an alloy it also counts how the atoms share the space.", "Our own script averages the atoms' charges, and gives any maximum of the density on a bond between two like atoms of a non-metal or metalloid to those atoms.", "Electrons between the atoms, as in an electride, count as an atom's unless the density has a maximum there.", "The values leave out spin–orbit coupling."], "structure": {"cell": {"a": 3.683, "c": 27.997}, "sites": [["Hf", "2a", 0, 0, 0], ["Hf", "4e", 0, 0, 0.3248], ["Cu", "8g", 0, 0.5, 0.0907], ["Si", "4d", 0, 0.5, 0.25], ["Si", "4e", 0, 0, 0.1466], ["Si", "4e", 0, 0, 0.4592]], "relaxed_in": "r²SCAN", "starting_structure": "a calculated one, made by putting other elements into a structure from the Materials Project or the Crystallography Open Database and relaxing it with the learned potential PET-OMat"}, "values": {"mean_charges_e": {"Hf": 1.55, "Cu": -0.28, "Si": -0.59}, "charges_of_unlike_sites_e": {"Hf1": 1.63, "Hf2": 1.51, "Si1": -0.57, "Si2": -0.69, "Si3": -0.5}, "mean_basin_volumes_Å3": {"Hf": 13.6, "Cu": 12.3, "Si": 16.6}}, "ground_state": {"method": "r²SCAN", "program": "our DFT code", "energy_above_hull_meV_per_atom": 0, "magnetic_order": "none"}, "run_times": {"this_property": ["Our DFT code, r²SCAN single point with Bader charges (13 atoms, 484 k-points): 52 s on 4 vCPUs (AMD EPYC)."]}}